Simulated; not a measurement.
{"formula": "Ca4InAl", "space_group": "C2/c", "property": "orbital make-up of the electronic states", "method": {"name": "r²SCAN, with Löwdin's projections of the states", "program": "our DFT code", "known_error": "In our tests on 61 crystals, our DFT code and VASP agreed within 0.05 eV on a centre and 1 point on a share nine times in ten, but another choice of orbitals often changes a share by 10 to 60% of itself, and typically moves a centre by 0.1 eV, or by 0.3 for an early metal's d and 0.7 for a metal's p."}, "notes": ["Our DFT code projects the states on free atoms' orbitals, made orthogonal by Löwdin's method, and our own script averages over energy, so counts and shares are approximate.", "A shell's centre is the mean energy of the middle 80% of its filled states, over all its element's atoms, and its marks are the means around their 10% and 90% points. Its count includes its share of the bonds, so a formally empty shell has one too.", "Energies are from the Fermi level, and states are counted down to −17 eV. A shell may have gaps between its marks, so its centre is a mean and needn't be a level. Weight in a distant band can pull a mark far out, and the centre too.", "Densities of states are of both spins, and are converged to about 5%, except beside narrow peaks and in dips. Those at the Fermi level are averaged over about 0.1 eV, so beside a steep edge they take in its tail.", "The rest of the states lies in shells that aren't named, such as most elements' outer s, or in no orbital, as between the atoms. Most metals' empty p shells aren't projected on, so their neighbours' counts and shares take in part of that weight.", "The empty d shell of Ca is projected on for the shares, and not for the counts.", "The d shell of Ca is wide enough to take in part of the neighbours' states, so its weight at the Fermi level can be too high.", "These states are calculated without spin–orbit coupling, which would split In 5p."], "values": {"filled_shells": {"In 5s": {"electrons_per_atom": 1.6, "centre_eV": -5.17, "lower_mark_eV": -5.7, "upper_mark_eV": -3.1}, "In 5p": {"electrons_per_atom": 3.8, "centre_eV": -1.04, "lower_mark_eV": -2.3, "upper_mark_eV": -0.3}, "Al 3p": {"electrons_per_atom": 3.2, "centre_eV": -1.47, "lower_mark_eV": -3.9, "upper_mark_eV": -0.2}}, "states_at_the_fermi_level_per_eV_per_atom": 0.42, "mean_states_per_eV_per_atom_in_ranges_from_the_fermi_level": {"−1.5 to 0 eV": 0.71, "−0.3 to 0 eV": 0.65, "0 to 0.3 eV": 0.51, "0 to 1.5 eV": 0.81}, "shares_at_the_fermi_level_percent": {"Ca 3d": 46, "Al 3p": 34, "In 5p": 10, "the rest": 10}, "states_at_the_fermi_level_per_eV_per_atom_of_its_element": {"Ca 3d": 0.29, "In 5s": 0.006, "In 5p": 0.25, "Al 3p": 0.85}}, "structure": {"cell": {"a": 9.538, "b": 14.671, "c": 5.899, "beta": 110.02}, "sites": [["Ca", "8f", 0.1225, 0.1787, 0.0698], ["Ca", "8f", 0.194, 0.4291, 0.3389], ["In", "4e", 0, 0.6343, 0.25], ["Al", "4e", 0, 0.0027, 0.25]], "relaxed_in": "r²SCAN", "starting_structure": "a calculated one from the Alexandria database"}, "ground_state": {"method": "r²SCAN", "program": "our DFT code", "energy_above_hull_meV_per_atom": 62, "magnetic_order": "none"}, "notes_on_the_results": {"notes": ["Within 1.5 eV of the Fermi level the density of states, per eV and atom and averaged over about 0.1 eV, is highest (1.03) at +1.40 eV. Within 1.5 eV of the Fermi level it is lowest (0.42) at the Fermi level."]}, "run_times": {"this_property": ["Our DFT code, r²SCAN single point with density of states, 2 runs (12 atoms, 175 k-points, 972-point k-mesh for the density of states): 51 to 56 s each on 16 vCPUs (AMD EPYC).", "Of these, the runs added for the analysis of the shells (methods run: r²SCAN) used 15 vCPU-minutes.", "Of these, the runs added for the analysis of the Fermi level (methods run: r²SCAN) used 14 vCPU-minutes.", "A calculation may also rest on runs that weren't added for it."]}}